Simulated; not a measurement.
{"material": "amorphous SiO₂/largely crystalline HfO₂ with an oxide layer of 75% Sc and 25% Ba", "family": "dipole layers between amorphous silica and largely crystalline hafnia", "design": {"dopant": "Ba", "codopant": "Sc", "share": 75}, "added_cations_1e14_per_cm2": {"Ba": 1.81, "Sc": 5.44}, "method": "Learned potentials made this structure. NEP89 quenched the two films, and PET-MAD relaxed them, and then, with every mass set to 25 u, melted the middle of the stack at 5000 K, held it at 3200 K for 4.5 ps, cooled it to 1400 K in 9 ps and then to 100 K, and relaxed it. r²SCAN at 500 eV (PAW, Γ point, dipole correction) then relaxed it for up to 12 steps, towards 0.12 eV/Å. Atoms tagged 0 stayed where the potentials put them, and those tagged 2 moved as one body. The undoped stacks' and crystalline oxides' values were calculated beforehand in the DFT code, with the same PAW files. A threshold shift is the vacuum step of a blank, which is the same stack with a layer of HfO₂, less this stack's.", "check_against_measurements": "This method missed its check: for six elements, differences between mean shifts were 0.32 V off, where 0.25 was allowed and predicting no change gives 0.44. That supports a large change's direction, and not its size. The other quantities are unchecked. No measured shift was compared for Ba. Measured with Sc alone, in other stacks: −0.05 V for a whole film of its oxide, with fixed charge taken out (Adachi et al., ECS Transactions 11(4), 157, 2007).", "limits": "There is no silicon channel, gate metal or fixed charge, and the layer was put at the interface by hand. The potentials have no explicit long-range electrostatics. PET-MAD's energies favour large dipoles more than r²SCAN's do, so it probably exaggerates differences between layers. The slab's free faces can set its gap. The melt's height is fixed by an assumed volume for each oxide, which the added thickness mostly repeats.", "note": "This is one small glass. Its step scatters from glass to glass by 0.6 to 1.2 V, depending on the layer, so only the mean of many is a prediction. A state's shares are as the DFT code divides it among the atoms, and another division would give other shares.", "zero_of_the_shifts": "The blank only adds HfO₂ to HfO₂, which should shift nothing, yet its vacuum step lies 0.26 ± 0.05 V from that of the stack with no layer, for an unknown cause. So the zero of these shifts is unsure by about that much, and those from the blank were mostly more negative than the measured ones.", "threshold_shift_of_all_cells_V": {"mean": -0.555, "standard_error": 0.081, "cells": 128, "mean_from_the_stack_with_no_layer": -0.291}, "r2SCAN": {"vacuum_step_hafnia_less_silica_eV": -1.891, "slab_gap_eV": 4.012, "highest_filled_state_shares": {"Si": 0.01, "O": 0.93, "Hf": 0.02, "Sc": 0.04, "Ba": 0.0}, "lowest_empty_state_shares": {"Si": 0.0, "O": 0.4, "Hf": 0.6, "Sc": 0.0, "Ba": 0.0}, "threshold_shift_V": -0.041, "largest_force_left_eV_per_angstrom": 0.081, "dopants": {"Ba": {"effective_coordination_number": 4.39, "oxygen_bond_angstrom": 2.621, "share_of_its_oxygens_on_Si": 0.33, "share_of_its_oxygens_on_Hf": 0.56}, "Sc": {"effective_coordination_number": 4.92, "oxygen_bond_angstrom": 2.086, "share_of_its_oxygens_on_Si": 0.29, "share_of_its_oxygens_on_Hf": 0.67}}, "Si_O_Si_bridges": 44, "oxygens_on_one_Si": 8, "O_O_bonds": 0}, "structure_from_the_learned_potentials": {"cell_angstrom": [10.5, 10.5, 29.0], "elements": "Si O O O O Si Si O O O Si O Si O O Si Si O Si Si O O O O O O O Si O O Si O O O O O O O Si O Si Si O O Si O Si O O O O Si O O O O Si O O O Si O O Si O O Si O O Si Si Si O Hf Hf O O O O O O O O Hf O Hf O O O O O Hf O Hf O Hf O O O O O Hf Hf O O Hf Hf O O O O O Hf Hf O O O O Hf Hf O O O O Hf Hf O O O O Hf Hf O O Hf Hf O Hf Hf O O O Hf O Sc O O Sc O O Ba O Sc O O Sc Sc O Ba O O Sc O", "tags": "0000010110110111001010101011001011000011011001010110110111100001101001002212221211111122212121211221211122121112221111221221121112222221122122111111111111111111111", "positions_angstrom": [[2.89, 8.423, 5.807], [7.888, 6.806, 6.156], [8.286, 2.009, 7.134], [9.665, 8.575, 5.659], [4.387, 8.602, 5.232], [7.985, 4.363, 12.406], [6.776, 9.222, 8.689], [4.098, 3.089, 9.967], [9.462, 3.692, 12.574], [8.072, 8.752, 7.825], [10.274, 9.025, 13.592], [2.557, 4.656, 11.074], [1.938, 3.24, 6.874], [7.375, 0.144, 9.205], [5.307, 8.454, 12.423], [9.328, 5.266, 9.889], [1.843, 8.073, 8.348], [3.144, 2.26, 6.395], [8.087, 7.179, 13.606], [1.388, 6.0, 6.349], [6.354, 2.027, 10.508], [4.971, 0.527, 5.642], [1.821, 6.905, 12.217], [1.742, 9.541, 5.45], [7.862, 5.589, 13.528], [8.966, 5.626, 8.344], [10.299, 6.451, 10.514], [0.037, 3.672, 13.794], [0.643, 9.047, 7.807], [0.4, 2.81, 6.57], [10.308, 2.217, 10.007], [2.182, 4.626, 6.111], [6.393, 8.389, 10.007], [6.877, 7.586, 14.621], [7.006, 9.18, 5.397], [5.868, 2.868, 6.086], [1.496, 6.551, 7.881], [10.315, 5.756, 6.052], [0.821, 7.572, 11.137], [7.882, 7.905, 12.176], [8.16, 8.385, 6.231], [7.541, 0.918, 10.606], [9.178, 10.114, 14.055], [10.125, 0.452, 6.18], [8.85, 5.644, 6.72], [1.37, 2.296, 10.605], [0.329, 9.528, 6.269], [1.791, 8.159, 9.95], [4.987, 1.571, 8.146], [9.998, 3.788, 9.736], [1.326, 4.565, 13.332], [9.874, 1.693, 7.151], [9.042, 1.535, 10.816], [7.098, 10.345, 11.748], [2.157, 7.042, 5.372], [9.67, 7.505, 14.074], [6.621, 8.771, 11.596], [3.702, 5.694, 13.526], [0.13, 8.786, 11.996], [5.635, 9.435, 7.562], [4.702, 1.822, 6.553], [6.578, 3.609, 8.448], [3.113, 8.473, 7.424], [2.414, 5.436, 12.536], [8.072, 5.082, 10.912], [1.97, 3.516, 8.459], [2.482, 3.398, 10.019], [10.328, 1.296, 8.636], [8.047, 4.34, 6.256], [5.508, 2.623, 9.274], [7.188, 3.207, 6.978], [5.518, 9.542, 5.949], [3.464, 2.125, 21.94], [10.463, 0.655, 23.334], [1.65, 7.383, 18.429], [6.96, 2.124, 21.945], [5.209, 4.612, 23.71], [5.215, 7.053, 23.761], [5.178, 9.085, 19.95], [5.216, 9.862, 23.706], [0.134, 5.995, 17.955], [1.748, 4.787, 16.045], [0.005, 3.107, 18.209], [3.321, 10.132, 19.604], [7.121, 3.638, 17.93], [10.478, 4.693, 19.607], [10.461, 4.653, 21.753], [10.458, 7.376, 21.948], [10.469, 9.904, 21.749], [10.439, 8.618, 18.169], [1.716, 9.859, 23.704], [5.177, 7.5, 18.32], [3.461, 4.653, 21.755], [3.49, 4.838, 19.681], [10.462, 2.127, 21.947], [6.943, 4.863, 19.633], [1.737, 8.716, 20.109], [3.462, 7.374, 21.951], [8.71, 4.612, 23.709], [6.943, 8.775, 18.021], [6.966, 7.372, 21.942], [1.909, 2.196, 18.159], [0.171, 6.0, 15.898], [1.667, 5.948, 19.915], [1.716, 1.8, 23.757], [3.464, 0.654, 23.332], [5.281, 2.566, 17.572], [8.708, 7.057, 23.768], [6.649, 1.146, 18.455], [3.837, 1.256, 18.604], [8.665, 3.437, 20.092], [3.468, 9.899, 21.75], [6.962, 5.906, 23.337], [8.71, 3.242, 22.236], [5.225, 3.586, 20.014], [5.192, 6.177, 19.906], [3.308, 8.877, 18.018], [8.757, 5.908, 19.71], [6.961, 0.657, 23.336], [8.711, 8.492, 22.233], [3.435, 3.663, 17.892], [1.709, 4.609, 23.709], [8.716, 9.865, 23.701], [5.017, 6.938, 16.253], [8.58, 2.23, 18.222], [1.711, 8.49, 22.233], [8.66, 8.722, 20.116], [1.484, 0.698, 19.487], [5.308, 4.288, 16.059], [5.21, 1.805, 23.763], [5.211, 3.244, 22.235], [5.215, 8.49, 22.234], [1.706, 7.051, 23.763], [6.962, 9.902, 21.752], [10.457, 5.905, 23.339], [7.092, 10.03, 19.572], [1.83, 3.424, 20.048], [1.713, 3.242, 22.233], [3.459, 5.904, 23.34], [6.767, 3.433, 12.752], [8.71, 1.805, 23.762], [6.963, 4.65, 21.754], [10.424, 9.891, 19.68], [1.605, 0.832, 16.667], [10.471, 0.805, 15.291], [1.67, 7.493, 16.318], [0.537, 2.197, 14.119], [3.558, 5.313, 16.329], [8.698, 6.542, 16.396], [4.053, 9.206, 14.94], [6.914, 10.2, 15.594], [8.948, 1.268, 16.54], [4.746, 7.629, 14.105], [3.43, 6.275, 18.156], [6.778, 6.231, 18.047], [6.784, 5.819, 16.048], [2.458, 9.39, 15.968], [9.821, 4.429, 15.026], [4.705, 2.899, 13.758], [1.032, 9.522, 14.507], [8.916, 0.681, 19.49], [8.703, 7.295, 18.252], [5.249, 1.584, 15.951]]}, "structure_after_r2SCAN": {"cell_angstrom": [10.5, 10.5, 29.0], "elements": "Si O O O O Si Si O O O Si O Si O O Si Si O Si Si O O O O O O O Si O O Si O O O O O O O Si O Si Si O O Si O Si O O O O Si O O O O Si O O O Si O O Si O O Si O O Si Si Si O Hf Hf O O O O O O O O Hf O Hf O O O O O Hf O Hf O Hf O O O O O Hf Hf O O Hf Hf O O O O O Hf Hf O O O O Hf Hf O O O O Hf Hf O O O O Hf Hf O O Hf Hf O Hf Hf O O O Hf O Sc O O Sc O O Ba O Sc O O Sc Sc O Ba O O Sc O", "tags": "0000010110110111001010101011001011000011011001010110110111100001101001002212221211111122212121211221211122121112221111221221121112222221122122111111111111111111111", "positions_angstrom": [[2.89, 8.423, 5.807], [7.888, 6.806, 6.156], [8.286, 2.009, 7.134], [9.665, 8.575, 5.659], [4.387, 8.602, 5.232], [8.086, 4.226, 12.3], [6.776, 9.222, 8.689], [4.089, 3.099, 9.966], [9.589, 3.593, 12.374], [8.072, 8.752, 7.825], [10.311, 8.887, 13.39], [2.442, 4.45, 11.22], [1.938, 3.24, 6.874], [7.357, 0.137, 9.212], [5.321, 8.281, 12.341], [9.372, 5.2, 9.844], [1.843, 8.073, 8.348], [3.144, 2.26, 6.395], [8.147, 7.046, 13.45], [1.388, 6.0, 6.349], [6.307, 1.985, 10.512], [4.971, 0.527, 5.642], [1.951, 6.85, 12.149], [1.742, 9.541, 5.45], [7.978, 5.44, 13.424], [8.966, 5.626, 8.344], [10.412, 6.313, 10.48], [0.075, 3.474, 13.646], [0.643, 9.047, 7.807], [0.4, 2.81, 6.57], [10.288, 2.161, 10.013], [2.182, 4.626, 6.111], [6.379, 8.336, 9.953], [6.946, 7.416, 14.469], [7.006, 9.18, 5.397], [5.868, 2.868, 6.086], [1.496, 6.551, 7.881], [10.315, 5.756, 6.052], [0.912, 7.465, 11.063], [7.903, 7.793, 12.036], [8.16, 8.385, 6.231], [7.508, 0.878, 10.625], [9.274, 10.044, 13.78], [10.125, 0.452, 6.18], [8.85, 5.644, 6.72], [1.361, 2.186, 10.564], [0.329, 9.528, 6.269], [1.888, 8.112, 9.934], [4.987, 1.571, 8.146], [10.013, 3.721, 9.664], [1.086, 4.811, 13.476], [9.874, 1.693, 7.151], [9.012, 1.485, 10.816], [7.042, 10.267, 11.737], [2.157, 7.042, 5.372], [9.709, 7.397, 13.862], [6.619, 8.671, 11.535], [3.64, 5.443, 13.591], [0.163, 8.687, 11.81], [5.635, 9.435, 7.562], [4.702, 1.822, 6.553], [6.578, 3.609, 8.448], [3.113, 8.473, 7.424], [2.353, 5.355, 12.588], [8.103, 5.002, 10.844], [1.97, 3.516, 8.459], [2.452, 3.315, 10.018], [10.328, 1.296, 8.636], [8.047, 4.34, 6.256], [5.505, 2.622, 9.266], [7.188, 3.207, 6.978], [5.518, 9.542, 5.949], [3.578, 1.808, 21.576], [10.578, 0.337, 22.969], [1.769, 7.051, 18.104], [7.074, 1.807, 21.581], [5.323, 4.295, 23.346], [5.329, 6.736, 23.397], [5.287, 8.781, 19.576], [5.33, 9.544, 23.342], [0.215, 5.721, 17.673], [1.795, 4.252, 16.029], [0.102, 2.808, 17.911], [3.415, 9.856, 19.236], [7.243, 3.356, 17.567], [10.585, 4.391, 19.271], [10.575, 4.335, 21.389], [10.572, 7.059, 21.584], [10.583, 9.586, 21.385], [10.602, 8.353, 17.758], [1.83, 9.542, 23.34], [5.299, 7.197, 17.994], [3.575, 4.336, 21.39], [3.621, 4.532, 19.336], [10.576, 1.81, 21.583], [7.063, 4.558, 19.284], [1.836, 8.41, 19.758], [3.576, 7.056, 21.586], [8.824, 4.295, 23.345], [7.074, 8.482, 17.658], [7.08, 7.055, 21.578], [2.029, 1.988, 17.768], [0.3, 5.553, 15.624], [1.785, 5.64, 19.594], [1.83, 1.483, 23.392], [3.579, 0.337, 22.967], [5.405, 2.282, 17.241], [8.822, 6.739, 23.404], [6.775, 0.839, 18.074], [3.956, 0.964, 18.244], [8.762, 3.127, 19.746], [3.582, 9.581, 21.386], [7.076, 5.589, 22.973], [8.824, 2.925, 21.871], [5.358, 3.262, 19.674], [5.32, 5.863, 19.574], [3.37, 8.584, 17.677], [8.864, 5.6, 19.386], [7.075, 0.339, 22.972], [8.826, 8.175, 21.869], [3.62, 3.378, 17.58], [1.824, 4.291, 23.345], [8.83, 9.548, 23.337], [5.105, 6.636, 15.97], [8.696, 1.94, 17.89], [1.825, 8.172, 21.869], [8.792, 8.407, 19.739], [1.585, 0.399, 19.047], [5.391, 4.026, 15.738], [5.324, 1.488, 23.399], [5.325, 2.927, 21.871], [5.329, 8.173, 21.87], [1.82, 6.734, 23.398], [7.077, 9.585, 21.388], [10.571, 5.587, 22.974], [7.216, 9.721, 19.203], [1.957, 3.119, 19.687], [1.827, 2.925, 21.869], [3.573, 5.587, 22.976], [6.947, 3.233, 12.701], [8.824, 1.488, 23.398], [7.077, 4.333, 21.39], [10.551, 9.593, 19.302], [1.74, 0.629, 16.293], [10.634, 0.682, 14.957], [1.841, 7.029, 15.953], [0.818, 2.079, 13.735], [3.6, 5.02, 15.986], [8.844, 6.193, 16.066], [4.109, 9.008, 14.794], [7.053, 10.018, 15.319], [9.122, 0.994, 16.228], [4.788, 7.418, 14.016], [3.55, 5.981, 17.847], [6.908, 5.95, 17.722], [6.9, 5.495, 15.733], [2.484, 9.12, 15.741], [9.786, 3.913, 14.974], [4.785, 2.588, 13.463], [1.084, 9.324, 14.293], [9.026, 0.366, 19.126], [8.829, 6.987, 17.906], [5.339, 1.332, 15.603]]}, "run_times": ["melt and quench of 2 cells with the learned potential PET-MAD, 64 runs (163 atoms): 2,089 to 5,390 s each on 4 vCPUs (AMD EPYC, Intel Xeon).", "r²SCAN relaxation, 128 runs (163 atoms): 116 to 1,160 s each on 16 vCPUs (AMD EPYC, Intel Xeon).", "HSE06 single point, 4 runs (163 atoms): 442 to 1,558 s each on 16 vCPUs (AMD EPYC, Intel Xeon)."]}